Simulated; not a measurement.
{"formula": "KPaTiO5", "space_group": "C2/c", "property": "spin–orbit splittings at the band edges", "method": {"name": "r²SCAN with spin–orbit coupling", "program": "dft", "known_error": "In our tests on 11 semiconductors with no atom heavier than tellurium, r²SCAN's split-off energies were typically 5% under the measured ones (in Carrier and Wei, arXiv:cond-mat/0403409), while its gaps are usually too narrow, and its spin splittings have had only one test against measurement (Sakano et al., arXiv:1205.3005)."}, "notes": ["The bands, and so the gap, were made self-consistent with spin–orbit coupling, with no atom moved.", "The crystal has an inversion, which with time reversal keeps every level twofold, so no band's spins are split.", "Coordinates of k are in the reciprocal axes of the conventional cell.", "The remaining notes are on the crystal's structure and ground state.", "Few compounds of Pa have been made, so a missing competing phase is likelier than usual.", "Where empty 5f levels set the gap, that in r²SCAN can be far narrower than a hybrid functional's, and we haven't tested it against measurement.", "With spin–orbit coupling a gap in r²SCAN is usually too narrow, so it needn't be nearer the real one than the gap without."], "structure": {"cell": {"a": 7.477, "b": 9.842, "c": 8.045, "beta": 114.89}, "sites": [["K", "4e", 0, 0.3328, 0.25], ["Pa", "4a", 0, 0, 0], ["Ti", "4e", 0, 0.6857, 0.25], ["O", "4e", 0, 0.0677, 0.25], ["O", "8f", 0.0896, 0.2053, 0.6164], ["O", "8f", 0.193, 0.4275, 0.899]], "relaxed_in": "r²SCAN", "starting_structure": "a calculated one from the Alexandria database"}, "values": {"r²SCAN_gap_without_the_coupling_eV": 3.74, "r²SCAN_gap_with_the_coupling_eV": 3.41, "valence_top_at": "zone-boundary point k = (0, 1, 0)", "conduction_bottom_at": "zone-boundary point k = (0, 1, 0)", "valence_spin_splitting_meV": 0, "valence_spin_splitting_coefficient_α_eV_Å": 0, "conduction_spin_splitting_meV": 0, "conduction_spin_splitting_coefficient_α_eV_Å": 0}, "ground_state": {"method": "r²SCAN", "program": "dft", "energy_above_hull_meV_per_atom": 34, "magnetic_order": "none"}, "notes_on_the_results": {"notes": ["Without the coupling, the conduction edge at the zone-boundary point k = (0, 1, 0) has three levels within 173 meV. With it, the second pair of levels there lies 89 meV higher than the first, and the third 354 meV higher. The closest fit to one threefold level has a split-off energy of 273 meV, with the reverse of the coupling's sign in p orbitals. That doesn't count as a value, since they may be unrelated f levels of Pa.", "Without the coupling, the valence edge isn't a threefold level that lies clear of the other bands, so it gets no split-off energy."]}, "run_times": {"this_property": ["r²SCAN+SOC single point with band energies (16 atoms, 36 k-points, with a search for the band edges over many further k-points): 13 s on 16 vCPUs (AMD EPYC)."]}}